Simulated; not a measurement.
{"formula": "Ca3ZrSi2O9", "space_group": "P2_1/c", "property": "the electronic and static permittivities, Born charges and optical vibrations at Γ", "method": {"name": "the dielectric response, starting from the crystal as relaxed in PBE", "program": "our DFT code", "run_in": "PBE", "as_run": ["Our DFT code calculated the response to a field and the vibrations at Γ by perturbation theory in PBE, for the relaxed crystal."], "by_quantity": ["birefringence: PBE, of the electrons alone, at long wavelengths; in size", "refractive index: PBE, of the electrons alone, at long wavelengths"], "in_general": "Perturbation theory gives the electronic permittivity and, except in most magnets, the Born charges. Where it can't take the ground state's functional, another stands in. Harmonic vibrations give the ions' part. Against measurements, r²SCAN's electronic permittivity was typically 5% off (HSE06's 2%), at worst 31% high or 66% low, and the top frequency 3%. Across 120 crystals, r²SCAN's static permittivity was typically 4% off below 20, and 21% above. Our DFT code gives the electrons' response and force constants. A repeat uses VASP. Our own scripts take slopes where runs give only forces or Berry phases, impose symmetry and sum rules, find the modes, and apply Gonze and Lee's formulas."}, "notes": ["Our DFT code calculated the response to a field and the vibrations at Γ by perturbation theory in PBE, for the relaxed crystal."], "values": {"electronic_permittivity": 3.3, "static_permittivity": 13.1, "refractive_index": 1.816, "birefringence": 0.031, "lowest_optical_vibration_at_Γ_in_cm⁻¹": 79, "highest_vibration_at_Γ_without_the_longitudinal_shift_in_cm⁻¹": 1002, "highest_vibration_at_Γ_with_the_longitudinal_shift_in_cm⁻¹": 1045}, "structure": {"cell": {"a": 7.431, "b": 10.303, "c": 10.505, "beta": 91.17}, "sites": [["Ca", "4e", 0.1184, 0.1744, 0.0891], ["Ca", "4e", 0.364, 0.0775, 0.3865], ["Ca", "4e", 0.3726, 0.6967, 0.4008], ["Zr", "4e", 0.1233, 0.5628, 0.1152], ["Si", "4e", 0.1668, 0.6242, 0.682], ["Si", "4e", 0.4018, 0.1357, 0.8101], ["O", "4e", 0.0844, 0.0037, 0.2516], ["O", "4e", 0.0948, 0.11, 0.5104], ["O", "4e", 0.107, 0.7355, 0.2426], ["O", "4e", 0.1411, 0.6213, 0.5292], ["O", "4e", 0.3053, 0.4987, 0.2634], ["O", "4e", 0.3418, 0.6072, 0.0164], ["O", "4e", 0.3566, 0.2344, 0.2258], ["O", "4e", 0.3795, 0.168, 0.9599], ["O", "4e", 0.3832, 0.6056, 0.726]], "relaxed_in": "PBE", "starting_structure": "a measured one from the Crystallography Open Database"}, "notes_on_the_results": {"notes": ["Electronic permittivity ε∞, with the ions held: 3.24 along b, and from 3.30 to 3.35 in the plane of a and c, with a mean of 3.30. Well below the gap and above the vibrations, the mean gives a refractive index of 1.816, and the birefringence is 0.031.", "Born charges in e, as means over directions, with their range over an element's sites: Ca +2.38 to +2.52, Zr +4.76, Si +3.11, O −2.24 to −1.87.", "Static permittivity, with the ions free and the cell held: 12.9 along b, and from 11.5 to 14.8 in the plane of a and c, with a mean of 13.1. Of the 9.78 that the ions add to the mean, 1.30 comes from the vibration at 88 cm⁻¹ (kinetic energy 54% O, 32% Ca and 10% Si). The polar vibrations' mean frequency, weighted by what each adds and taken over inverse squares, is 160 cm⁻¹.", "Optical vibrations at Γ, without the longitudinal shift, run from 79 to 1002 cm⁻¹, and number 177. The lowest one's kinetic energy is 40% O, 36% Ca and 20% Zr, and the highest one's 58% O and 41% Si. With the field that a long polar wave brings, the highest frequency in any direction is 1045 cm⁻¹."]}, "run_times": {"this_calculation": ["Our DFT code, PBE DFPT Γ-point phonons, permittivity and Born charges with their ground state (60 atoms, 12 k-points, 16-point k-mesh for the field's response in a reduced basis): 21 min on 16 vCPUs (AMD EPYC)."]}}